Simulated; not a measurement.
{"formula": "WSe2", "space_group": "P6_3/mmc", "property": "point defect", "of": {"defect": "Ru on W's site"}, "method": {"name": "HSE06 supercell at one k-point, with the atoms relaxed from where r²SCAN+rVV10 left them after a search in PBEsol, and corrected for its size, with r²SCAN+rVV10's changes of energy in a larger supercell of 114 atoms", "program": "VASP 6.6.1, with our DFT code for the band gap and the permittivities, and pydefect 0.10.1 for the correction", "known_error": "Twelve levels of V to Ni in five semiconductors, none an oxide or halide, lay 0.2 eV too near the valence band on average and up to 0.75; those tests had no larger supercell, no relaxation in the hybrid and no 4d or 5d guest. This method failed a later check on impurities of many sorts, though it would have passed without the cases in Ge. It missed 11 of 52 measured levels, and we allowed at most a fifth. With each missed one put at a band edge, it was off by 17% of the gap on average, and a guess of mid-gap by 24%. That leaves out 54 more, which it hadn't settled or hadn't been run for. Of the 33 in hosts other than Ge it missed 2, and was off by 9%, against that guess's 24%."}, "notes": ["Charges from +2 to −4 were calculated, in a supercell of 54 atoms whose images lie 9.9 Å apart. There, at one mean-value k-point, away from Γ, VASP relaxed 29 defect structures with PBEsol, and then, with r²SCAN+rVV10, the best at each charge that the defect held. A relaxation stops, often at its first step in the second functional, once it is predicted to gain under 4 meV more in the first or 8 meV in the second, and that gain is counted. One that runs out of steps may have up to 50 meV left. The size correction (after Kumagai and Oba) uses a static permittivity of 6.4 to 14.6 by axis.", "VASP then relaxed the perfect cell and six of the defect's structures in HSE06, on the same lattice but without dispersion forces. The perfect cell's atoms moved by up to 0.02 Å, which gained 0.13 eV, and the defect's structures were given the same moves beforehand. The valence-band top is the perfect cell's highest level, moved by r²SCAN's step from its k-point to the true top. The gap of 1.52 eV is HSE06's by our DFT code on r²SCAN's structure, plus the 0.02 eV by which relaxing widened it at the cell's k-point. These values leave out spin–orbit coupling, which narrows the ground state's gap by 0.08 eV.", "Each charge's spin was chosen at a k-point that splits degenerate levels, and in PBEsol unless another came close there, so a higher one may be the true one. Only the nearest neighbours are listed, so longer bonds may be left out.", "The remaining notes are on the crystal's structure and ground state.", "The gap in r²SCAN+rVV10 is typically 20 to 30% too narrow, by our tests."], "values": {"host_band_gap_eV": 1.52, "stable_charges": [1, 0, -1], "transition_levels": [{"charges": "+1/0", "above_valence_band_eV": 0.48, "below_conduction_band_eV": 1.04}, {"charges": "0/-1", "above_valence_band_eV": 1.38, "below_conduction_band_eV": 0.14}], "capture_of_a_carrier": {"charge_before": 1, "captures": "electron", "zero_phonon_line_eV": 1.04, "relaxation_energy_eV": 0.18, "mean_phonon_energy_meV": 17, "huang_rhys_factor": 11.1, "classical_barrier_to_nonradiative_capture_eV": 1.01, "emission_peak_if_radiative_eV": 0.86, "emission_width_at_300_K_eV": 0.23}}, "structure": {"cell": {"a": 3.3, "c": 13.149}, "sites": [["W", "2c", "1/3", "2/3", 0.25], ["Se", "4f", "1/3", "2/3", 0.6233]], "relaxed_in": "r²SCAN+rVV10", "starting_structure": "a measured one from the Crystallography Open Database"}, "ground_state": {"method": "r²SCAN+rVV10", "program": "our DFT code", "energy_above_hull_meV_per_atom": 0, "magnetic_order": "none"}, "notes_on_the_results": {"notes": ["With r²SCAN+rVV10, VASP also relaxed the states that are stable or nearly so in a larger supercell, of 114 atoms whose images lie 14.4 Å apart, and corrected them likewise. That changed their energies by +0.01 eV at +2, +0.09 eV at +1, +0.16 eV at 0, +0.14 eV at −1 and +0.17 eV at −2. HSE06 wasn't run in that cell, and its energies at those charges are given the same changes.", "As the Fermi level rises through the gap, the defect's charge goes from +1 to 0, then −1. (+1/0) lies 0.48 eV above the valence-band top and 1.04 eV below the conduction-band bottom. (0/−1) lies 1.38 eV above the valence-band top and 0.14 eV below the conduction-band bottom.", "Counting from the valence-band top, the study from r²SCAN+rVV10's energies, in HSE06's gap of 1.50 eV on r²SCAN's structure, has (+2/+1) at 0.11 eV; (+1/0) at 0.57 eV; (0/−1) at 1.32 eV.", "At a charge of −1, with one unpaired electron and 75% of the atoms' spin on two W and one Ru, it has 6 Se at 2.43 to 2.51 Å, where W had 6 Se at 2.52 Å, and lies 0.3 Å off the site. At a charge of 0, it has 6 Se at 2.42 to 2.51 Å, where W had 6 Se at 2.52 Å, and lies 0.3 Å off the site. At a charge of +1, with one unpaired electron and 80% of the atoms' spin on two W and one Ru, it has 6 Se at 2.45 to 2.50 Å, where W had 6 Se at 2.52 Å.", "In HSE06 some of the charge is in a band at a charge of −4, so that state is left out.", "The defect's own relaxation in HSE06 gained 0.00 eV at +2, 0.00 eV at +1, 0.01 eV at 0, 0.01 eV at −1 and 0.01 eV at −2.", "At a charge of +1 the defect can capture an electron from the conduction-band bottom, which frees 1.04 eV. The atoms then move, by 2.8 amu^½ Å in mass-weighted distance, and give 0.18 eV to phonons, so the emission peaks at 0.86 eV. By the forces that set off that motion, the phonons' mean energy is 17 meV, and so the Huang–Rhys factor is 11. That makes the band 0.13 eV wide at half its height in the cold, and 0.23 eV at 300 K. The two states' parabolas cross 1.0 eV up, which is the classical barrier to capture without light. Any error in HSE06's gap passes into these energies. Stiff modes rule the phonons' mean energy, so the Huang–Rhys factor is a lower bound. This isn't the light of a transition within Ru's own d or f shells, which wasn't calculated. In our one test, HSE06 put the emission of C in GaN 0.6 eV too low.", "Where Ru has a partly filled d or f shell, its levels are less sure, since its starting structures and spins come from semilocal functionals, and a hybrid too can misplace such a shell. Not every starting structure settled in the search for a distortion that traps a hole at a charge of −2, so a lower state at a charge of −1 may have been missed.", "The functionals r²SCAN+rVV10, HSE06 and DD-RSH-CAM agree that this defect can turn positive (a donor level) or negative (an acceptor level), but not on its charges: in r²SCAN+rVV10 it is stable at a charge of +2, +1, 0 and −1; in HSE06 and DD-RSH-CAM at +1, 0 and −1. A level counts here however deep it is, and needn't dope the crystal. Of the levels that can be compared, (+1/0) differs most: r²SCAN+rVV10, HSE06 and DD-RSH-CAM put it 38%, 32% and 32% of the way up their gaps, and differ by 6% of the gap. These results aren't independent: each hybrid starts from r²SCAN+rVV10's structures and spins and tries no other charge, and r²SCAN+rVV10 takes HSE06's band edges.", "Across a series of dopants on W's site in this crystal, r²SCAN+rVV10, HSE06 and DD-RSH-CAM mostly agree on the trend of the levels that all three give as values. Among 15 dopants, 109 pairs of those levels have the same charges and lie at least 5% of the gap apart in some functional, and all three put 108 of these pairs in the same order. That leaves out any level that one of them doesn't settle, on which they may agree less. On whether a dopant can turn positive, negative, both or neither anywhere in the gap, they agree for 13 of the 15 whose stable charges all three give."]}, "run_times": {"this_property": ["Our DFT code, r²SCAN single point, 2 runs (6 atoms): 4 s (363 k-points) and 6 s (98 k-points) on 4 vCPUs.", "Our DFT code, r²SCAN single point with band energies, 3 runs (6 atoms): from 4 s (98 k-points, bands at 27 k-points) to 15 s (243 k-points, bands at 4 k-points) on 4 vCPUs, summing to 28 s.", "Our DFT code, HSE06 single point with band energies (6 atoms, 128 k-points, bands at 3 k-points): 21 s on 16 vCPUs (AMD EPYC).", "Our DFT code, r²SCAN DFPT Γ-point phonons, permittivity and Born charges with their ground state (6 atoms, 128 k-points, further k-points of its own for the field's response): 44 s on 4 vCPUs (AMD EPYC 9R45).", "pydefect, finite-size charge corrections, 38 runs: 1 to 4 s each on 4 vCPUs (AMD EPYC), summing to 87 s.", "Its runs, timed or not, include those on the perfect crystal, and the semilocal search for the defect's structures."]}}